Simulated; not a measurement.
{"formula": "AgAlSe2", "space_group": "P4_2/m", "property": "band gap under pressure", "method": {"name": "r²SCAN+rVV10, from cells of slightly less and more volume with the shape and atoms relaxed, at 0 K", "program": "dft", "known_error": "In our tests of r²SCAN on nine mostly stiff crystals without moments, the gap's dE/d ln V was on average 1.0 eV from the measured one and its dE/dP 7 meV per GPa, though a soft crystal's error per GPa can be many times that."}, "notes": ["The remaining notes are on the crystal's structure and ground state.", "r²SCAN+rVV10 puts Cu's and Ag's filled d levels too high, so such a compound's gap is typically 0.6 to 1.1 eV too narrow, and can close."], "structure": {"cell": {"a": 6.095, "c": 6.073}, "sites": [["Ag", "2c", 0, 0.5, 0], ["Al", "2e", 0, 0, 0.25], ["Se", "4j", 0.2521, 0.177, 0]], "relaxed_in": "r²SCAN+rVV10", "starting_structure": "a calculated one from the Open Quantum Materials Database"}, "values": {"gap_slope_with_pressure_meV_per_GPa": -96.7, "gap_slope_with_log_volume_eV": 1.41, "least_direct_gap_slope_with_log_volume_eV": -1.44, "hydrostatic_bulk_modulus_GPa": 14.6}, "ground_state": {"method": "r²SCAN+rVV10", "program": "dft", "energy_above_hull_meV_per_atom": 97, "band_gap_eV": 2.68, "magnetic_order": "none"}, "notes_on_the_results": {"notes": ["With 2% less and more volume (steps of 0.02 in ln V), and the shape and atoms relaxed, the pressure changes by +0.31 and −0.28 GPa, which is a bulk modulus of 14.6 GPa. Each 1% of volume changes a by 0.42% and c by 0.16%.", "The r²SCAN+rVV10 gap changes by −28 meV when squeezed and by +29 meV when stretched, so dE/d ln V is 1.41 eV and dE/dP is −96.7 meV per GPa.", "The least direct gap changes by +32 meV when squeezed and by −26 meV when stretched, so its dE/d ln V is −1.44 eV and its dE/dP is 98.6 meV per GPa.", "The remaining notes are on the crystal's structure and ground state.", "The crystal lies 97 meV per atom above another structure of this formula, a measured one (COD 1509160) in space group I-42d."]}, "run_times": {"this_property": ["r²SCAN+rVV10 relaxation in a fixed cell, 5 runs (8 atoms, 180 k-points): from 7 s (1 step) to 15 s (4 steps) on 16 vCPUs (AMD EPYC), summing to 49 s.", "r²SCAN+rVV10 single point with band energies, 3 runs (8 atoms, bands at 33 k-points): from 11 s to 12 s (both of those: 48 k-points) on 4 vCPUs (AMD EPYC), summing to 34 s.", "Together these used 15 vCPU-minutes."]}}